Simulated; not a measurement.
{"formula": "Hf2TiS6", "space_group": "C2/m", "property": "relaxed structure and formation energy", "method": {"name": "r²SCAN+rVV10", "program": "dft", "known_error": "On layered crystals in our tests, it missed measured formation enthalpies by 0.08 eV per atom and volumes by 1.9% on average. Its competing phases and elements may have used any of our builds. Put on one zero, their energies agreed within 0.13 meV per atom in nine of ten, but about one magnetic run in fifty ended in another state."}, "notes": ["A learned potential took the relaxation's first steps, and DFT finished it. No distortion of lower symmetry was looked for, except any that an order of spins or orbitals brings, so the crystal may be unstable against one.", "The values with spin–orbit coupling rest on a further run, with no atom moved. All the others leave it out.", "The hull is built from a list of measured and predicted phases of these elements, in the same method. Most of those were relaxed by a learned potential and then loosely by DFT, which in a few left the potential's cell as it was.", "In our tests the cohesive energies of 22 transition metals missed by 0.4 eV per atom on average, and a compound carries its elements' errors in proportion.", "A label such as S1 counts that element's sites, in the structure's order.", "The formation energy is relative to hcp Hf, ω-Ti (lower in r²SCAN+rVV10 than its usual form) and orthorhombic S₈.", "Our list of phases has no other structure of this formula, so none was compared."], "caution": "Some of these results are doubtful; see the notes after them.", "values": {"formation_energy_eV_per_atom": -1.695, "energy_above_hull_meV_per_atom": 14, "cohesive_energy_eV_per_atom": 5.78, "band_gap_eV": 0.7, "gap_is_direct": false, "least_direct_gap_eV": 0.73, "density_g_per_cm3": 5.15, "volume_Å3_per_atom": 21.4, "magnetic_order": "none", "formation_energy_with_spin_orbit_eV_per_atom": -1.693, "band_gap_with_spin_orbit_eV": 0.69, "least_direct_gap_with_spin_orbit_eV": 0.69, "dimensions_of_bonding": 2, "is_polar": false, "nearest_neighbours_Å": {"Ti–S": 2.43, "Hf–S": 2.51}, "neighbours": {"Hf": "6 S (1 at 2.51, 4 at 2.53 and 1 at 2.56 Å) [HfS₆ octahedron]", "Ti": "6 S (2 at 2.43 and 4 at 2.46 Å) [TiS₆ octahedron, angles 87 to 93°]", "S1": "1 Ti at 2.43 Å and 2 Hf at 2.53 Å", "S2": "3 Hf (2 at 2.53 and 1 at 2.56 Å)", "S3": "2 Ti at 2.46 Å and 1 Hf at 2.51 Å"}, "shortest_distances_of_other_pairs_Å": {"Hf–Ti": 3.53, "Hf–Hf": 3.56, "Ti–Ti": 3.56}, "lowest_mixture_of_other_formulas": [{"formula": "HfS2", "space_group": "P-3m1", "share_of_atoms": 0.667, "formation_energy_eV_per_atom": -1.806, "structure_is_from": "the Materials Project"}, {"formula": "TiS2", "space_group": "P-3m1", "share_of_atoms": 0.333, "formation_energy_eV_per_atom": -1.515, "structure_is_from": "the Materials Project"}], "energy_above_that_mixture_meV_per_atom": 14}, "structure": {"cell": {"a": 13.21, "b": 3.564, "c": 8.495, "beta": 105.65}, "sites": [["Hf", "4i", 0.3342, 0, 0.6719], ["Ti", "2a", 0, 0, 0], ["S", "4i", 0.0262, 0, 0.2949], ["S", "4i", 0.306, 0, 0.3623], ["S", "4i", 0.3689, 0, 0.9778]], "relaxed_in": "r²SCAN+rVV10", "before_relaxation": {"source": "a calculated one from the Alexandria database", "space_group": "C2/m", "cell": {"a": 14.286, "b": 3.579, "c": 9.202, "beta": 112.17}, "sites": [["Hf", "4i", 0.3342, 0, 0.672], ["Ti", "2a", 0, 0, 0], ["S", "4i", 0.0315, 0, 0.2801], ["S", "4i", 0.3008, 0, 0.3774], ["S", "4i", 0.3743, 0, 0.9636]]}}, "notes_on_the_results": {"notes": ["Through its 6 S, Hf shares edges with 4 Hf and 2 Ti. Through its 6 S, Ti shares edges with 4 Hf and 2 Ti.", "The strongest bonds, judged by their lengths, form layers, and the shortest contact between those is S–S at 3.58 Å.", "No moments survive from a start with parallel spins.", "The band gap is indirect, from a point near k = (0.17, 0, 0.17) to the zone-boundary point k = (0, 0, 0.5). At their nearest, the two edges' k-points lie 0.25 Å⁻¹ apart. The least direct gap lies at a point near k = (0.1, 0, 0.12). Here k is in the reciprocal axes of the conventional cell.", "At its size, the gap in r²SCAN+rVV10 is typically 20 to 40% too narrow, by our tests, and can be under half the real one."]}, "run_times": {"relaxation_and_ground_state": ["The learned potential PET-MAD, first guess at the structure, which DFT may not use (9 atoms): 11 s on 4 vCPUs (AMD EPYC).", "r²SCAN+rVV10 single point, 2 runs (9 atoms, 60 k-points): 8 s and 16 s (spin-polarised) on 4 vCPUs (AMD EPYC).", "r²SCAN+rVV10 single point (9 atoms, 288 k-points): 6 s on 16 vCPUs (AMD EPYC).", "r²SCAN+rVV10 relaxation, 2 runs (9 atoms): 8 s (225 k-points, 2 steps) and 10 s (120 k-points, 7 steps) on 16 vCPUs (AMD EPYC).", "r²SCAN+rVV10 single point with band energies, 2 runs (9 atoms, 120 k-points): 8 s (bands at 52 k-points) and 11 s (bands at 206 k-points) on 16 vCPUs (AMD EPYC).", "r²SCAN+rVV10+SOC single point with band energies (9 atoms, 60 k-points, bands at 13 k-points): 14 s on 16 vCPUs (AMD EPYC).", "Together these used 18 vCPU-minutes."]}}